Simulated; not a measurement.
{"formula": "Cu6NiGeS8", "space_group": "F-43m", "property": "magnetic moments under pressure", "method": {"name": "r²SCAN, from cells of slightly less and more volume with the shape and atoms relaxed, at 0 K", "program": "dft", "known_error": "In our tests of r²SCAN on three strongly magnetic metals, the net moment's fall with pressure was within 12% of the measured one in two of them, but three times too small in YFe₂, and in 29 crystals whose d ln m/d ln V was 1 or more, another meta-GGA found no magnetic order in half, and typically differed by a factor of two in the rest."}, "notes": ["The remaining notes are on the crystal's structure and ground state.", "Without a U, r²SCAN can turn an insulating sulfide or selenide with moments into a metal, as r²SCAN did GaV₄S₈ in our tests, though most such metals had no gap in HSE06 either.", "r²SCAN can give a metal moments that are too large, or that the real one lacks, and can choose the wrong order."], "caution": "The crystal's structure or ground state is in some doubt; see the notes after the results.", "structure": {"cell": {"a": 10.378}, "sites": [["Cu", "24f", 0.2424, 0, 0], ["Ni", "4c", 0.25, 0.25, 0.25], ["Ge", "4d", 0.75, 0.75, 0.75], ["S", "16e", 0.1289, 0.1289, 0.1289], ["S", "16e", 0.6249, 0.6249, 0.6249]], "relaxed_in": "r²SCAN", "starting_structure": "a calculated one, made by putting other elements into a structure from the Materials Project or the Crystallography Open Database and relaxing it with the learned potential PET-OMat"}, "values": {"log_moment_slope_with_log_volume": 6.31, "hydrostatic_bulk_modulus_GPa": 87.4}, "ground_state": {"method": "r²SCAN", "program": "dft", "energy_above_hull_meV_per_atom": 12, "magnetic_order": "ferromagnetic", "kind_of_order_is_decided_in_this_method": false}, "notes_on_the_results": {"notes": ["With 2% less and more volume (steps of 0.02 in ln V), and the shape and atoms relaxed, in the same magnetic order, the pressure changes by +1.82 and −1.67 GPa, which is a bulk modulus of 87.4 GPa.", "The integral of the spin density's size, which is 0.09 μB per atom, changes by −14.35% when squeezed and by +10.89% when stretched, so d ln m/d ln V is 6.31. The net moment changes by −0.086 and +0.011 μB per formula unit.", "The remaining notes are on the crystal's structure and ground state.", "The magnetic order is undecided, since the lowest states are too close to rank with confidence."]}, "run_times": {"this_property": ["r²SCAN relaxation in a fixed cell, 3 runs (16 atoms, 7×7×7 k-mesh, spin-polarised): from 28 s (3 steps) to 48 s (4 steps) on 16 vCPUs (AMD EPYC), summing to 2.0 min."]}}